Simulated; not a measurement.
{"formula": "Ba8Sb", "space_group": "I4/mmm", "property": "magnetic ground state among collinear orders", "method": {"name": "r²SCAN", "program": "dft", "known_error": "On metals with no moment on V to Ni or in an f shell in our tests, it told rightly whether a magnet has a net moment or is an antiferromagnet in 4 of 7, gave moments to 7 of 18 that have no magnetic order, and made weak magnets' moments several times too large. Its competing phases and elements may have used any of our builds. Put on one zero, their energies agreed within 0.13 meV per atom in nine of ten, but about one magnetic run in fifty ended in another state."}, "notes": ["The moments are spins alone, and a site's is that within a sphere whose radius is about 0.4 of its atom's shortest bond.", "A label such as Ba1 counts that element's sites, in the structure's order.", "The values leave out spin–orbit coupling."], "caution": "Some of these results are doubtful; see the notes after them.", "values": {"magnetic_order": "antiferromagnetic", "kind_of_order_is_decided_in_this_method": true, "net_moment_μB_per_formula_unit": 0.0, "site_moments_μB": {"Ba1": [0.1, -0.1, 0.0], "Ba2": [0.11, -0.11]}}, "structure": {"cell": {"a": 14.534, "c": 4.861}, "sites": [["Ba", "8h", 0.3609, 0.3609, 0], ["Ba", "8i", 0.3361, 0, 0], ["Sb", "2a", 0, 0, 0]], "relaxed_in": "r²SCAN", "starting_structure": "a calculated one from the Alexandria database"}, "ground_state": {"method": "r²SCAN", "program": "dft", "energy_above_hull_meV_per_atom": 93}, "notes_on_the_results": {"notes": ["By their coarse meshes of k-points, the list's energies can be several meV off.", "Spins are opposed in all of the Ba2–Ba2 pairs at 4.15 Å and in none of the Ba1–Ba2 pairs at 4.27 Å. Only some starts reach its moments, and DFT often gives such a metal moments that the real one lacks, so this one's may not be real.", "This is the lowest state found from 12 collinear starts. The list's distances and energies, per magnetic atom, are from rougher runs with fewer k-points, on the structure relaxed from parallel spins. With the two compared states relaxed and with the full k-points, this state lies 6.1 meV per magnetic atom below the state whose large Ba spins are parallel. The list leaves out further states, from −12.0 up. The atoms that count as magnetic here are 3/4 of the Ba.", "In its magnetic order, a distortion strains the crystal by up to 0.7% and shifts atoms by up to 0.04 Å, which is averaged out in the structure that is given."]}}